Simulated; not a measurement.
{"formula": "AgCu2GeF8", "space_group": "P-1", "property": "dielectric response", "method": {"name": "PBEsol+U (U = 7 eV on Cu) perturbation theory, at 0 K", "program": "dft", "known_error": "In our tests of PBEsol on magnetic insulators, nearly all with a U, the electronic permittivity was typically 17% above the measured one (17 crystals, whose mean errors ran from 5 to 40%), and the static one typically 15% off, mostly too high, and at worst by about 43% (19, many measured at room temperature)."}, "notes": ["HSE06, or a U, can also open a gap in a crystal that is really a metal, and an insulator's response then doesn't apply to it.", "The remaining notes are on the crystal's structure and ground state.", "Without a U, r²SCAN can turn an insulating oxide or halide with moments into a metal.", "r²SCAN can give a metal moments that are too large, or that the real one lacks, and can choose the wrong order."], "caution": "Some of these results are doubtful; see the notes after them.", "values": {"static_permittivity": null, "electronic_permittivity": null, "ionic_permittivity": null, "refractive_index": null, "principal_refractive_indices": null, "birefringence": null, "reflectance_below_the_gap": null, "electronic_polarisability_Å3_per_formula_unit": null, "static_permittivity_tensor": null, "electronic_permittivity_tensor": null, "born_charges_e": null, "infrared_active_frequencies_cm-1": null, "permittivity_that_each_adds": null, "other_optical_frequencies_cm-1": null, "highest_polar_longitudinal_frequency_cm-1": null}, "structure": {"cell": {"a": 4.558, "b": 4.957, "c": 7.105, "alpha": 77.58, "beta": 82.79, "gamma": 82.65}, "sites": [["Ag", "1a", 0, 0, 0], ["Cu", "2i", 0.404, 0.4954, 0.2171], ["Ge", "1b", 0, 0, 0.5], ["F", "2i", 0.1948, 0.8149, 0.7016], ["F", "2i", 0.2641, 0.8426, 0.3324], ["F", "2i", 0.2242, 0.2853, 0.4657], ["F", "2i", 0.3571, 0.2991, 1.0018]], "relaxed_in": "r²SCAN", "starting_structure": "a calculated one from the Alexandria database"}, "ground_state": {"method": "r²SCAN", "program": "dft", "energy_above_hull_meV_per_atom": 80, "magnetic_order": "ferromagnetic", "kind_of_order_is_decided_in_this_method": false}, "notes_on_the_results": {"notes": ["No permittivity is given. In r²SCAN the gap is under 0.3 eV, so the crystal was relaxed again in PBEsol+U, with a U of 7 eV on Cu. These results are for that crystal, and the structure that is given is the one from which it began. The new cell is 2.3% larger, with the space group C2/m. Any axes, sites and symmetries in these results are that group's. In PBEsol+U the crystal has no gap, so it screens a steady field completely.", "The crystal has no gap in r²SCAN, and a separate run found one of 0.51 eV in HSE06.", "The remaining notes are on the crystal's structure and ground state.", "The magnetic order is undecided, since the lowest states are too close to rank with confidence.", "The ground state's Fermi level lies about 0.2 eV above a gap of about 0.9 eV, with 1 electron between them for every 12 atoms, and about 0.2 eV below a gap of about 0.6 eV, with 1 hole between them for every 12 atoms."]}, "run_times": {"this_property": ["PBEsol+U single point, 4 runs (12 atoms, spin-polarised): from 10 s (36 k-points, light settings) to 30 s (72 k-points) on 4 vCPUs (Intel Xeon), summing to 69 s.", "PBEsol+U search for the lowest filling of the orbitals, 2 runs (12 atoms, 18 k-points, spin-polarised, light settings): 11 s to 1.8 min each on 4 vCPUs (Intel Xeon).", "PBEsol+U relaxation, 3 runs (12 atoms, spin-polarised): from 49 s (280 k-points, 7 steps) to 54 s (600 k-points, 2 steps) on 16 vCPUs (Intel Xeon), summing to 2.6 min.", "PBEsol+U single point with band energies, 2 runs (12 atoms, 600 k-points, spin-polarised): 39 s (bands at 734 k-points) and 39 s (bands at 36 k-points) on 16 vCPUs (Intel Xeon).", "Together these used 75 vCPU-minutes."]}}